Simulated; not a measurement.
{"formula": "Pd2Pt2SeS3", "space_group": "P-4m2", "property": "band gap", "method": {"name": "HSE06, without phonons or spin–orbit coupling, but for the values that name the coupling", "program": "dft", "known_error": "In our tests on nine compounds of Pd, Pt or Ir without moments, none an oxide, fluoride or chloride, HSE06 missed the measured gap by 0.3 eV on average, either way."}, "notes": ["The change that spin–orbit coupling makes to the gap is from HSE06 made self-consistent with it."], "caution": "The crystal's structure or ground state is in some doubt; see the notes after the results.", "structure": {"cell": {"a": 3.531, "c": 12.473}, "sites": [["Pd", "2g", 0, 0.5, 0.1338], ["Pt", "2g", 0, 0.5, 0.6215], ["Se", "1a", 0, 0, 0], ["S", "1d", 0, 0, 0.5], ["S", "2e", 0, 0, 0.2573]], "relaxed_in": "r²SCAN", "starting_structure": "a calculated one, made by putting other elements into a structure from the Materials Project or the Crystallography Open Database and relaxing it with the learned potential PET-OMat"}, "values": {"band_gap_eV": 0.77, "gap_type": "indirect", "valence_top_at": "X", "conduction_bottom_at": "M", "least_direct_gap_eV": 0.86, "least_direct_gap_at": "M", "band_gap_with_spin_orbit_eV": 0.66, "gap_type_with_spin_orbit": "direct, or nearly so", "least_direct_gap_with_spin_orbit_eV": 0.66}, "ground_state": {"method": "r²SCAN", "program": "dft", "energy_above_hull_meV_per_atom": 20, "band_gap_eV": 0.0, "band_gap_with_spin_orbit_eV": 0.0, "magnetic_order": "none"}, "notes_on_the_results": {"notes": ["The structure was relaxed as a metal's, since r²SCAN leaves it no gap.", "The remaining notes are on the crystal's structure and ground state.", "The ground state's bands, in r²SCAN, touch or overlap only slightly, and that functional can close a real gap.", "Spin–orbit coupling takes the ground state's density of states at the Fermi level from 0.07 to 0.04 per eV per atom."]}, "run_times": {"this_property": ["HSE06 single point with band energies, 2 runs (8 atoms, 128 k-points, bands at 3 k-points): 15 to 31 s each on 16 vCPUs (AMD EPYC).", "HSE06 single point (8 atoms, 128 k-points): 23 s on 16 vCPUs (AMD EPYC).", "HSE06+SOC single point with band energies, 2 runs (8 atoms, 128 k-points): 1.8 min (bands at 3 k-points) and 1.9 min (bands at 2 k-points) on 32 vCPUs (AMD EPYC).", "Together these used 2.3 vCPU-hours."]}}